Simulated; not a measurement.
{"material": "I4₁md NbAs(001) on Pm-3m LuMg(100)", "family": "joints between two conductors", "design": {"substrate": "LuMg", "film": "NbAs", "fit": 1}, "method": "One abrupt interface between two stoichiometric slabs in vacuum, at 0 K, with the film strained to the substrate. Indices are on the axes of each space group's standard setting. Each crystal was relaxed beforehand in r²SCAN+rVV10 in VASP. The learned potential PET-MAD ranked its faces and endings, and with D3 chose the arrangement, and but for magnetic metals and some other magnets set the film's thinning and inner displacements and each slab's far face, which DFT holds as they are. On earlier builds of our DFT code (PAW, 480 eV, dipole correction), r²SCAN+rVV10 first relaxed up to 6 Å on each side of the interface, and the same atoms of each slab alone, for up to three pairs of endings. The reported pair is the one that then had the highest work of separation less the cost of its two cuts, which is the potential's less what the bare slabs gain in DFT. The (001) of NbAs is cut with its metal outermost. Wherever its bare slab's outer plane isn't yet wholly of As, the method starts that slab again with its outer bilayer slid and turned over, so that each Nb lies over an atom of As in the next bilayer, and each As over one of Nb. The film is then joined to the substrate again. PET-MAD, with D3, tries 48 placings of the two relaxed slabs as rigid bodies, and r²SCAN+rVV10 relaxes the best. That cell ends 1.06 J/m² below the first, so it's reported, and its positions from the learned potential are that placing's. In the reported joined cell, NbAs's outer plane is wholly of As. The other bare slab is the search's own, and may not be its lowest.", "check_against_measurements": {"summary": "The works were compared with published values for 30 pairs. The 6 pairs of solid elements, whose values rest on estimated surface energies, were 0.27 J/m² off (root mean square), but the 24 of a metal on a carbide, nitride or boride, mostly measured as liquid drops and then raised by 28% (the median by which the solid metals' calculated surface energies exceed their liquids' measured surface tensions), were 1.3 J/m² too high on average, and their differences hardly beat predicting none (1.15 against 1.26 J/m²). The work functions of 41 faces, nearly all of elements, were 0.31 eV off, and 0.11 eV too low on average. Works between other compounds, and the distance, are unchecked. About a fifth of the library was added after this comparison: most of its magnets, ordered alloys and semimetals, every crystal of over 24 atoms, and those with Pr, Nd or a noble gas.", "properties": {"work of separation": {"bar": "missed, with an error in a change of 1.18 J/m², against a bar of 0.45 and 1.44 for predicting no change", "least_change_taken_as_resolved": "1.45 J/m²"}, "contact potential": {"bar": "missed, with an error in a change of 0.41 eV, against a bar of 0.30 and 0.82 for predicting no change", "least_change_taken_as_resolved": "0.45 eV"}}}, "warnings": ["Nothing tests how far the two crystals would react in time, or whether this interface could be grown. Other faces, endings or oxygen contents can give very different values."], "caution": "Some of these results are doubtful; see the notes after them.", "substrate": {"formula": "LuMg", "space_group": "Pm-3m", "lattice_lengths_A": [3.71, 3.71, 3.71], "face": "(100)", "cells_in_the_ending": 1, "outer_planes_before_relaxing": "Lu, Mg at 1.9 Å", "on_the_relaxed_bare_face": "each element's outermost atom lies at a depth of 0.0 Å for Lu and 1.8 Å for Mg", "bare_work_function_eV": 3.23}, "film": {"formula": "NbAs", "space_group": "I4_1md", "lattice_lengths_A": [3.454, 3.454, 11.718], "face": "(001)", "cells_in_the_ending": 1, "outer_planes_before_relaxing": "Nb, As at 1.0 Å, Nb at 2.9 Å", "on_the_relaxed_bare_face": "each element's outermost atom lies at a depth of 0.0 Å for As and 1.0 Å for Nb", "note": "The lattice lengths are the unstrained crystal's, and the bare levels the strained film's.", "bare_work_function_eV": 4.49}, "fit": "9 cells of NbAs(001) on 8 of LuMg(100), with [100] along [011], in 110.1 Å² and 136 atoms; the film is strained by +1.3% and +1.3% in the plane and −1.1% along its normal", "values": {"work_of_separation_J_per_m2": 2.46, "shortest_distance_across_A": 2.66, "contact_potential_eV": 1.25}, "standard_errors": {}, "definitions": {"work_of_separation_J_per_m2": "The energy to part the interface into two relaxed slabs, with the film still strained.", "shortest_distance_across_A": "The shortest distance between an atom of the substrate and one of the film.", "contact_potential_eV": "The film's work function less the substrate's, on the bare faces that join."}, "search": ["the learned potential PET-MAD, with D3's dispersion, relaxed 32 placings of 2 pairs of endings, and has a work of separation of 3.33 J/m² for the first joined cell, against its own bare slabs", "LuMg ends, before relaxing and in one cell of its face, in Lu, Mg at 1.9 Å", "NbAs ends, before relaxing and in one cell of its face, in Nb, As at 1.0 Å, Nb at 2.9 Å"], "other_endings": ["ranked 0.56 J/m² behind, before the first pair was started again, was the pair with LuMg ending in Mg, Lu at 1.9 Å", "only the first pair of endings was started again, so the others' values aren't given"], "bonding": "shortest distance across 2.66 Å (As–Lu, the film's atom first); contacts within 1.17 times their covalent radii and 0.7 Å of both atoms' shortest: As–Lu 16.3 per nm² at 2.66–3.36 Å, Nb–Lu 3.6 per nm² at 3.03–3.05 Å", "structure": {"cell_A": [[7.419, 7.419, 0.0], [-7.419, 7.419, 0.0], [0.0, 0.0, 38.4]], "symbols": "Mg Lu Mg Lu Mg Lu Mg Lu Mg Lu Mg Lu Mg Lu Mg Lu Mg Lu Mg Lu Mg Lu Mg Lu Mg Lu Mg Lu Mg Lu Mg Lu Mg Lu Mg Lu Mg Lu Mg Lu Mg Lu Mg Lu Mg Lu Mg Lu Mg Lu Mg Lu Mg Lu Mg Lu Mg Lu Mg Lu Mg Lu Mg Lu As Nb As Nb As Nb As Nb As Nb As Nb As Nb As Nb As Nb As Nb As Nb As Nb As Nb As Nb As Nb As Nb As Nb As Nb As Nb As Nb As Nb As Nb As Nb As Nb As Nb As Nb As Nb As Nb As Nb As Nb As Nb As Nb As Nb As Nb As Nb As Nb", "substrate_atoms": 64, "positions_from_the_learned_potential_A": [[-1.85, 5.56, 6.8], [-3.71, 3.71, 8.7], [-1.85, 5.56, 10.55], [-3.71, 3.71, 12.37], [-1.85, 5.56, 14.22], [3.71, 11.13, 16.1], [-1.86, 5.57, 17.93], [3.71, 11.13, 19.75], [-1.85, 9.27, 6.8], [-3.71, 7.42, 8.7], [-1.85, 9.27, 10.55], [-3.71, 7.42, 12.37], [-1.85, 9.27, 14.22], [-3.71, 7.42, 16.1], [-1.86, 9.28, 17.93], [-3.71, 7.42, 19.75], [-5.56, 9.27, 6.8], [-7.42, 7.42, 8.7], [-5.56, 9.27, 10.55], [0.0, 0.0, 12.37], [-5.56, 9.27, 14.22], [7.42, 7.42, 16.1], [1.85, 1.86, 17.93], [7.42, 7.42, 19.75], [1.86, 5.56, 6.8], [0.0, 3.71, 8.7], [1.86, 5.56, 10.55], [0.0, 3.71, 12.37], [1.85, 5.56, 14.22], [-0.0, 3.71, 16.1], [1.85, 5.57, 17.93], [-0.0, 3.71, 19.75], [1.86, 9.27, 6.8], [0.0, 7.42, 8.7], [1.86, 9.27, 10.55], [-0.0, 7.42, 12.37], [1.85, 9.27, 14.22], [-0.0, 7.42, 16.1], [1.85, 9.28, 17.93], [-0.0, 7.42, 19.75], [1.86, 12.98, 6.8], [0.0, 11.13, 8.7], [1.86, 12.98, 10.55], [-0.0, 11.13, 12.37], [-5.56, 5.56, 14.22], [-0.0, 11.13, 16.1], [-5.57, 5.57, 17.93], [-0.0, 11.13, 19.75], [-1.85, 12.98, 6.8], [-3.71, 11.13, 8.7], [-1.85, 12.98, 10.55], [3.71, 3.71, 12.37], [5.56, 5.56, 14.22], [3.71, 3.71, 16.1], [5.56, 5.57, 17.93], [3.71, 3.71, 19.75], [5.56, 9.27, 6.8], [3.71, 7.42, 8.7], [5.57, 9.27, 10.55], [3.71, 7.42, 12.37], [-1.85, 1.85, 14.22], [3.71, 7.42, 16.1], [-1.86, 1.86, 17.93], [3.71, 7.42, 19.75], [0.59, 6.81, 31.6], [3.06, 6.81, 30.69], [1.82, 5.58, 28.69], [1.82, 8.06, 27.74], [3.06, 6.82, 25.82], [0.59, 6.82, 24.89], [3.06, 4.35, 22.12], [0.59, 14.24, 23.09], [-1.88, 4.34, 31.6], [0.59, 4.34, 30.69], [-0.65, 3.11, 28.69], [-0.65, 5.58, 27.74], [0.59, 4.35, 25.82], [-1.89, 4.35, 24.89], [-4.36, 6.82, 22.12], [-1.88, 6.82, 23.09], [3.06, 9.29, 31.6], [5.54, 9.28, 30.69], [4.3, 8.06, 28.69], [4.3, 10.53, 27.74], [5.53, 9.29, 25.82], [3.06, 9.29, 24.89], [0.59, 6.82, 22.12], [5.53, 9.29, 23.09], [-1.88, 9.29, 31.6], [0.59, 9.28, 30.69], [-0.65, 8.06, 28.69], [-0.65, 10.53, 27.74], [0.59, 9.29, 25.82], [-1.89, 9.29, 24.89], [-1.89, 4.35, 22.11], [-1.88, 11.77, 23.09], [-4.35, 6.81, 31.6], [-1.88, 6.81, 30.69], [-3.12, 5.58, 28.69], [-3.12, 8.06, 27.74], [-1.89, 6.82, 25.82], [-4.36, 6.82, 24.89], [0.59, 11.77, 22.12], [-4.36, 9.29, 23.09], [0.59, 11.76, 31.6], [3.06, 11.76, 30.69], [1.82, 10.53, 28.69], [1.82, 13.0, 27.74], [3.06, 11.77, 25.82], [0.59, 11.77, 24.89], [3.06, 9.29, 22.12], [0.59, 4.35, 23.09], [3.06, 4.34, 31.6], [-1.88, 11.76, 30.69], [-3.12, 10.53, 28.69], [4.3, 5.58, 27.74], [-1.89, 11.77, 25.82], [3.06, 4.35, 24.89], [-1.89, 9.29, 22.12], [3.06, 11.77, 23.09], [0.59, 1.87, 31.6], [-4.36, 9.28, 30.69], [-5.6, 8.06, 28.69], [1.82, 3.11, 27.74], [-4.36, 9.29, 25.82], [0.59, 1.87, 24.89], [0.59, 1.87, 22.12], [0.59, 9.29, 23.09], [5.54, 6.81, 31.6], [0.59, 14.23, 30.69], [-0.65, 13.0, 28.69], [6.77, 8.06, 27.74], [0.59, 14.24, 25.82], [5.53, 6.82, 24.89], [5.53, 6.82, 22.12], [3.06, 6.82, 23.09]], "relaxed_positions_A": [[-1.85, 5.56, 6.8], [-3.71, 3.71, 8.7], [-1.85, 5.56, 10.55], [-3.71, 3.71, 12.37], [-1.85, 5.56, 14.22], [3.73, 11.11, 16.12], [-1.86, 5.5, 17.96], [3.49, 11.34, 20.1], [-1.85, 9.27, 6.8], [-3.71, 7.42, 8.7], [-1.85, 9.27, 10.55], [-3.71, 7.42, 12.37], [-1.85, 9.27, 14.22], [-3.74, 7.4, 16.05], [-1.86, 9.28, 17.57], [-3.5, 7.64, 19.67], [-5.56, 9.27, 6.8], [-7.42, 7.42, 8.7], [-5.56, 9.27, 10.55], [0.0, 0.0, 12.37], [-5.56, 9.27, 14.22], [7.39, 7.45, 16.12], [1.79, 1.86, 17.96], [7.62, 7.22, 20.1], [1.86, 5.56, 6.8], [0.0, 3.71, 8.7], [1.86, 5.56, 10.55], [0.0, 3.71, 12.37], [1.85, 5.56, 14.22], [-0.03, 3.69, 16.13], [1.85, 5.57, 17.93], [0.18, 3.92, 20.1], [1.86, 9.27, 6.8], [0.0, 7.42, 8.7], [1.86, 9.27, 10.55], [0.0, 7.42, 12.37], [1.85, 9.27, 14.22], [0.02, 7.39, 16.05], [1.91, 9.28, 17.96], [-0.24, 7.66, 19.69], [1.86, 12.98, 6.8], [0.0, 11.13, 8.7], [1.86, 12.98, 10.55], [0.0, 11.13, 12.37], [-5.56, 5.56, 14.22], [0.02, 11.16, 16.05], [-5.57, 5.57, 17.93], [-0.23, 10.91, 19.67], [-1.85, 12.98, 6.8], [-3.71, 11.13, 8.7], [-1.85, 12.98, 10.55], [3.71, 3.71, 12.37], [5.56, 5.56, 14.22], [3.68, 3.74, 16.05], [5.56, 5.63, 17.96], [3.93, 3.49, 19.69], [5.56, 9.27, 6.8], [3.71, 7.42, 8.7], [5.57, 9.27, 10.55], [3.71, 7.42, 12.37], [-1.85, 1.85, 14.22], [3.73, 7.44, 16.13], [-1.86, 1.86, 18.25], [3.5, 7.24, 20.09], [0.6, 6.81, 31.48], [3.07, 6.81, 30.56], [1.83, 5.58, 28.57], [1.83, 8.05, 27.62], [3.05, 6.8, 25.72], [0.59, 6.83, 24.75], [2.95, 4.46, 21.96], [0.56, 14.27, 23.09], [-1.87, 4.34, 31.48], [0.6, 4.33, 30.56], [-0.64, 3.1, 28.57], [-0.64, 5.58, 27.62], [0.61, 4.36, 25.72], [-1.87, 4.33, 24.78], [-4.47, 6.69, 21.95], [-1.88, 6.85, 22.82], [3.07, 9.28, 31.48], [5.55, 9.28, 30.56], [4.31, 8.05, 28.57], [4.31, 10.52, 27.62], [5.54, 9.29, 25.7], [3.08, 9.29, 24.78], [0.73, 6.68, 21.96], [5.55, 9.29, 22.94], [-1.87, 9.28, 31.48], [0.6, 9.28, 30.56], [-0.64, 8.05, 28.57], [-0.64, 10.52, 27.62], [0.58, 9.28, 25.65], [-1.87, 9.29, 24.64], [-1.87, 4.35, 21.97], [-1.87, 11.72, 22.82], [-4.34, 6.81, 31.48], [-1.87, 6.81, 30.56], [-3.11, 5.58, 28.57], [-3.11, 8.05, 27.62], [-1.87, 6.83, 25.65], [-4.33, 6.83, 24.75], [0.72, 11.88, 21.95], [-4.31, 9.28, 22.82], [0.6, 11.76, 31.48], [3.07, 11.75, 30.56], [1.83, 10.52, 28.57], [1.83, 13.0, 27.62], [3.06, 11.77, 25.72], [0.58, 11.74, 24.75], [3.07, 9.29, 21.97], [0.56, 4.3, 23.09], [3.07, 4.34, 31.48], [-1.87, 11.75, 30.56], [-3.11, 10.52, 28.57], [4.31, 5.58, 27.62], [-1.88, 11.75, 25.65], [3.08, 4.33, 24.75], [-1.87, 9.28, 21.59], [3.11, 11.72, 23.09], [0.6, 1.86, 31.48], [-4.35, 9.28, 30.56], [-5.59, 8.05, 28.57], [1.83, 3.11, 27.62], [-4.33, 9.29, 25.65], [0.59, 1.87, 24.78], [0.61, 1.86, 21.97], [0.56, 9.29, 22.82], [5.55, 6.81, 31.48], [0.6, 14.23, 30.56], [-0.64, 13.0, 28.57], [6.78, 8.05, 27.62], [0.61, 14.23, 25.72], [5.54, 6.82, 24.78], [5.55, 6.8, 21.97], [3.12, 6.85, 23.09]], "largest_force_eV_per_A": 0.076}, "notes_on_the_results": {"warnings": ["The joined cell has rearranged, moving an atom of Nb in NbAs by 2.2 Å, and another search could end elsewhere.", "Alone, the slab of NbAs has rearranged, moving an atom of Nb by 2.1 Å, much as in the joined cell. Its bare levels are that slab's, and the work is measured against it.", "The 4f electrons of Lu are held in the core, as for a trivalent atom. The earlier builds, which ran the first relaxations and any first HSE06 run, had pslibrary's PAW files with an added f projector that was set by agreement with VASP.", "The new slab is one more start, and not a search of the face's reconstructions, and the second joined cell is one more placing. A lower joined cell would have a higher work, and could have another line-up and dipole. The comparison with measurements had each search's own bare slabs and joined cell, so it doesn't test a work that is found this way.", "The pairs of endings were ranked before this one was started again, and another could come first if it were too. The standard errors don't allow for that, or for a tie between endings."]}, "run_times": ["structure search with the learned potential PET-MAD and D3 (136 atoms): 171 s on 16 vCPUs (Intel Xeon).", "r²SCAN+rVV10 relaxation of a slab in our DFT code, 4 runs (64 to 136 atoms): 155 to 2,586 s each on 16 vCPUs (Intel Xeon).", "r²SCAN+rVV10 single point of a slab in our DFT code, 2 runs (136 atoms): 315 to 712 s each on 60 vCPUs (AMD EPYC, Intel Xeon).", "r²SCAN+rVV10 single point of a slab in our DFT code, 2 runs (64 atoms): 342 to 368 s each on 16 vCPUs (Intel Xeon).", "r²SCAN+rVV10 relaxation of a slab in our DFT code (72 atoms): 96 s on 16 vCPUs (Intel Xeon).", "r²SCAN+rVV10 single point of a slab in our DFT code (72 atoms): 51 s on 16 vCPUs (Intel Xeon).", "r²SCAN+rVV10 single point of a slab in our DFT code, 2 runs (136 atoms): 278 to 482 s each on 16 vCPUs (AMD EPYC, Intel Xeon).", "r²SCAN+rVV10 single point of a slab in our DFT code, 3 runs (64 to 72 atoms): 40 to 165 s each on 8 vCPUs (AMD EPYC, Intel Xeon).", "r²SCAN+rVV10 relaxation of a slab in our DFT code (72 atoms): 129 s on 8 vCPUs (AMD EPYC).", "search of a film's placings with the learned potential PET-MAD and D3 (136 atoms): 58 s on 16 vCPUs (Intel Xeon).", "r²SCAN+rVV10 relaxation of a slab in our DFT code (136 atoms): 319 s on 16 vCPUs (AMD EPYC)."]}